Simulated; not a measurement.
{"formula": "MgBi", "space_group": "C2/m", "property": "electric field gradients and quadrupole couplings", "method": {"name": "r²SCAN+rVV10", "program": "dft", "known_error": "In our tests on 74 crystals, 83 quadrupole couplings of various elements lay typically 10% from the measured ones, and within 25% four times in five, though small ones can be far off."}, "notes": ["The gradients are for atoms at rest. Vzz is the tensor's principal value of largest size. A coupling is the size of eQVzz/h, for the isotope's tabulated quadrupole moment Q (Stone, IAEA, INDC(NDS)-0833, 2021, and for Bi arXiv:2503.19488). The gradients are calculated with harder PAW data than usual, which can change the gradients at elements other than Bi by about a tenth.", "Spin–orbit coupling is left out, which can move the gradients at and beside Bi. In our tests it moved some heavy elements' by next to nothing, and Bi's in Bi₂Se₃ by over half."], "caution": "Some of these results are doubtful; see the notes after them.", "values": {"sites": {"Mg": {"Vzz_1e21_V_per_m2": -1.07, "asymmetry": 0.55, "isotope": "25Mg", "quadrupole_coupling_size_MHz": 5.13, "highest_NQR_line_MHz": 1.46}, "Bi": {"Vzz_1e21_V_per_m2": -50.7, "asymmetry": 0.98, "isotope": "209Bi", "quadrupole_coupling_size_MHz": 518, "highest_NQR_line_MHz": 79.2}}}, "structure": {"cell": {"a": 6.241, "b": 4.199, "c": 4.513, "beta": 114.49}, "sites": [["Mg", "2a", 0, 0, 0], ["Bi", "2d", 0, 0.5, 0.5]], "relaxed_in": "r²SCAN+rVV10", "starting_structure": "a calculated one from the Alexandria database"}, "ground_state": {"method": "r²SCAN+rVV10", "program": "dft", "energy_above_hull_meV_per_atom": 108, "magnetic_order": "none"}, "notes_on_the_results": {"notes": ["By Löwdin's projections, Bi's p orbital along the axis of Vzz holds 1.64 electrons, and the two across it 1.31 each on average. These counts move charge from anions to cations, so they compare only between sites with like neighbours, and to about 0.03 electron. In our tests such counts followed large changes of a gradient, but not always those of about 10%.", "At Mg, a coarser mesh of k-points may change the gradient by up to a quarter, or by 0.04 × 10²¹ V/m² where it is small.", "Where the asymmetry is near 1, Vzz's sign and axis say little.", "The remaining notes are on the crystal's structure and ground state.", "Another structure of this formula, one from Alexandria in space group P2_12_12_1, lies 36 meV per atom below the crystal."]}, "run_times": {"this_property": ["r²SCAN+rVV10 single point with electric field gradients, 2 runs (2 atoms, 800 eV cutoff): 30 s (7,744 k-points) and 59 s (19,800 k-points) on 16 vCPUs (Intel Xeon).", "r²SCAN+rVV10 single point (2 atoms, 3,872 k-points): 36 s on 4 vCPUs (Intel Xeon).", "Together these used 26 vCPU-minutes."]}}